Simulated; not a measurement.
{"formula": "FePO4", "space_group": "Pna2_1", "property": "orbital make-up of the electronic states", "method": {"name": "r²SCAN+U (U = 2.5 eV on Fe), with Löwdin's projections of the states", "program": "our DFT code", "known_error": "In our tests on eleven compounds of Cr to Ni, VASP's U, which acts on other orbitals than our DFT code's, gave the d states 1 to 9 points more of the valence edge, in one made the lowest empty state another band's, and moved the d states' centre up by up to 0.4 eV and the anion's p down by up to 0.6 in the five where those were compared, while another choice of orbitals often changes a share by 10 to 60% of itself."}, "notes": ["Our DFT code projects the states on free atoms' orbitals, made orthogonal by Löwdin's method, and our own script averages over energy, so counts and shares are approximate.", "A shell's centre is the mean energy of the middle 80% of its filled states, over all its element's atoms, and its marks are the means around their 10% and 90% points. Its count includes its share of the bonds, so a formally empty shell has one too.", "What a shell has below the lowest energy that is counted, as in the 2s bands of N, O and F, is left out, so its count can be short.", "Energies are from the valence-band top, and states are counted down to −12 eV. A shell may have gaps between its marks, so its centre is a mean and needn't be a level. Weight in a distant band can pull a mark far out, and the centre too.", "The U lowers the filled states of the shell that it acts on and raises the empty ones, so these figures depend on its size.", "The shares of the highest filled and the lowest empty state are means over any states that are degenerate with them. Those within 0.3 eV can differ, since a flatter band nearby can outweigh that state.", "The rest of the states lies in shells that aren't named, such as most elements' outer s, or in no orbital, as between the atoms. Most metals' empty p shells aren't projected on, so their neighbours' counts and shares take in part of that weight.", "The remaining notes are on the crystal's structure and ground state.", "In our tests on oxides, the gap in r²SCAN with a U missed measured ones by 0.5 eV on average, and was about as often too wide as too narrow.", "r²SCAN+U can choose the wrong magnetic order, or give one to a crystal that really has none."], "caution": "The crystal's structure or ground state is in some doubt; see the notes after the results.", "structure": {"cell": {"a": 10.32, "b": 5.142, "c": 7.138}, "sites": [["Fe", "4a", 0.1534, 0.188, 0], ["P", "4a", 0.0947, 0.686, 0.2493], ["O", "4a", 0.0477, 0.2571, 0.7935], ["O", "4a", 0.1118, 0.3956, 0.2054], ["O", "4a", 0.1365, 0.8421, 0.0764], ["O", "4a", 0.177, 0.7568, 0.4211]], "relaxed_in": "r²SCAN+U (U = 2.5 eV on Fe)", "starting_structure": "a calculated one from the Alexandria database"}, "values": {"filled_shells": {"Fe 3d": {"electrons_per_atom": 5.7, "centre_eV": -5.18, "lower_mark_eV": -7.4, "upper_mark_eV": -1.5}, "P 3p": {"electrons_per_atom": 1.0, "centre_eV": -4.93, "lower_mark_eV": -6.8, "upper_mark_eV": -2.3}, "O 2p": {"electrons_per_atom": 5.1, "centre_eV": -2.7, "lower_mark_eV": -6.7, "upper_mark_eV": -0.4}}, "shares_within_0.3_eV_of_the_valence_band_top_percent": {"O 2p": 90, "Fe 3d": 8, "the rest": 1}, "shares_within_0.3_eV_of_the_conduction_band_bottom_percent": {"Fe 3d": 87, "O 2p": 10, "P 3p": 1, "the rest": 1}, "shares_of_the_highest_filled_state_percent": {"O 2p": 90, "Fe 3d": 8, "the rest": 1}, "shares_of_the_lowest_empty_state_percent": {"Fe 3d": 87, "O 2p": 10, "P 3p": 2, "the rest": 1}}, "ground_state": {"method": "r²SCAN+U", "program": "our DFT code", "energy_above_hull_meV_per_atom": 27, "magnetic_order": "antiferromagnetic"}, "notes_on_the_results": {"notes": ["The remaining notes are on the crystal's structure and ground state.", "The crystal lies 27 meV per atom above another structure of this formula, one from the Materials Project in space group P-1.", "Another structure of this formula, a measured one (COD 1518115) in space group P3_121, lies 10 meV per atom below the crystal."]}, "run_times": {"this_property": ["Our DFT code, r²SCAN+U single point with density of states (24 atoms, 60 k-points, 528-point k-mesh for the density of states, spin-polarised): 2.3 min on 16 vCPUs (AMD EPYC)."]}}